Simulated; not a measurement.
{"formula": "NiFe2O4", "space_group": "Imma", "property": "the elastic constants, and the bulk, shear and Young's moduli", "method": {"name": "small strains, starting from the crystal as relaxed in BEEF-vdW", "program": "VASP 6.6.1", "run_in": "BEEF-vdW", "as_run": ["VASP strained the relaxed crystal, in BEEF-vdW."], "by_quantity": ["elastic constant C₁₁, elastic constant C₁₂, elastic constant C₁₃, elastic constant C₃₃, elastic constant C₄₄, elastic constant C₆₆: BEEF-vdW; in the model cell's axes, which needn't be the real crystal's"], "in_general": "The cell is strained slightly along each independent direction, its atoms are relaxed, and the elastic constants are read from the stresses, in the ground state's own method and magnetic order. The moduli are Hill's means for a dense polycrystal at 0 K. They say how a perfect crystal gives at first, and nothing of when it yields or breaks. Our DFT code, VASP or ABINIT gives the forces and stresses, and our own scripts fit the constants to them. Outside our DFT code they also relax the atoms, and they correct VASP's stress for its cutoff.", "caveats": ["The ground state's runs didn't search the filling of the open d or f shell, so a state of lower energy, perhaps with a gap, may have been missed.", "The real crystal is a cubic inverse spinel, with Ni and Fe mixed on the octahedral sites. This is an ordered model of it, in Imma, whose a and b axes lie at 45° to the cube's."]}, "notes": ["VASP strained the relaxed crystal, in BEEF-vdW."], "structure": {"cell": {"a": 5.949, "b": 5.968, "c": 8.36}, "sites": [["Ni", "4a", 0, 0, 0], ["Fe", "4c", 0.25, 0.25, 0.25], ["Fe", "4e", 0, 0.25, 0.6231], ["O", "8h", 0, 0.0122, 0.2484], ["O", "8i", 0.2411, 0.25, 0.0079]], "relaxed_in": "BEEF-vdW", "starting_structure": "a calculated one from the Materials Project"}, "values": {"bulk_modulus_in_GPa": 165, "shear_modulus_in_GPa": 62, "Young's_modulus_in_GPa": 165}, "notes_on_the_results": {"notes": ["Elastic constants in GPa (atoms relaxed under strains of about 2%, x along a and y in the plane of a and b): C₁₁ = 260, C₁₂ = 107, C₁₃ = 124, C₂₂ = 259, C₂₃ = 138, C₃₃ = 232, C₄₄ = 67.1, C₅₅ = 68.4, C₆₆ = 51.5.", "A polycrystal, by Hill's mean: bulk modulus 165 GPa, shear modulus 62.0 GPa, Young's modulus 165 GPa, Poisson's ratio 0.33."]}, "run_times": {"this_calculation": ["The learned potential PET-OMat, finite-difference Hessian to precondition DFT's relaxation, 7 runs (14 atoms): 10 to 13 s each on 4 vCPUs (Intel Xeon), summing to 81 s.", "VASP, BEEF-vdW relaxation in a fixed cell for the elastic constants, 7 runs (14 atoms, 10×10×10 k-mesh, spin-polarised): from 20 min (2 steps) to 3.3 h (5 steps) on 16 vCPUs, summing to 14 h.", "Together these used 221 vCPU-hours."]}}